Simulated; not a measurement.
{"formula": "Mn3Fe", "space_group": "Pmm2", "property": "Bader charges", "method": {"name": "r²SCAN, with Bader's analysis of the density", "program": "our DFT code", "known_error": "In our tests on over 100 crystals, our DFT code's and VASP's mean charges of an element differed by 0.01 e in the median, and by about 0.3 e at most, in perchlorates, where our DFT code's match a calculation with all the electrons."}, "notes": ["Sites are numbered by element in the order of the structure's list, and are given only where an element's atoms differ by 0.05 e or more.", "A Bader charge is not an oxidation state: in a salt it's usually smaller, and in an alloy it also counts how the atoms share the space.", "Our own script averages the atoms' charges, and gives any maximum of the density on a bond between two like atoms of a non-metal or metalloid to those atoms.", "Electrons between the atoms, as in an electride, count as an atom's unless the density has a maximum there.", "The remaining notes are on the crystal's structure and ground state.", "r²SCAN puts the magnetic metals Cr, Fe and Co too low in energy beside many of their compounds, so one that has been made can seem unstable, most of all where that element is among its competing phases.", "r²SCAN can give a metal moments that are too large, or that the real one lacks, and can choose the wrong order.", "r²SCAN's large moments on Mn made several metals' volumes over 5% too large in our tests."], "structure": {"cell": {"a": 2.653, "b": 4.378, "c": 4.77}, "sites": [["Mn", "1a", 0, 0, 0], ["Mn", "1b", 0, 0.5, 0.3153], ["Mn", "1c", 0.5, 0, 0.5057], ["Fe", "1d", 0.5, 0.5, 0.8268]], "relaxed_in": "r²SCAN", "starting_structure": "a calculated one from the Alexandria database"}, "values": {"mean_charges_e": {"Mn": 0.08, "Fe": -0.25}, "charges_of_unlike_sites_e": {"Mn1": 0.11, "Mn2": 0.12, "Mn3": 0.02}, "mean_basin_volumes_Å3": {"Mn": 13.7, "Fe": 14.4}}, "ground_state": {"method": "r²SCAN", "program": "our DFT code", "energy_above_hull_meV_per_atom": 102, "magnetic_order": "antiferromagnetic"}, "notes_on_the_results": {"notes": ["The remaining notes are on the crystal's structure and ground state.", "Another structure of this formula, one built by analogy with a form of FeNi₃, in space group P4/mmm, lies 53 meV per atom below the crystal."]}, "run_times": {"this_property": ["Our DFT code, r²SCAN single point with Bader charges (8 atoms, 792 k-points, spin-polarised): 17 s on 16 vCPUs (AMD EPYC)."]}}